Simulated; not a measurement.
{"film": "amorphous In–Ga–Zn oxide (In:Ga:Zn = 2:1:1)", "defect": "one H in an oxygen vacancy", "series": "Single H atoms in oxygen vacancies in amorphous In–Ga–Zn oxide (In:Ga:Zn = 2:1:1), from site to site", "method": "Plane-wave PAW DFT in our DFT code, at the one k-point (¼, ¼, ¼) and at the film's own fixed lattice. r²SCAN found the structures, with the middle of a smooth cutoff at 330 eV in the searches and then at 540 eV. HSE06, DD-PBE0 and HISS are single points at those structures, at 510 eV. DD-PBE0 has 1/ε∞ = 0.267 of exact exchange, by the film's calculated ε∞, and HISS is a double range-separated hybrid. An even number of electrons was relaxed without spin, and then tested for a lower magnetic state in r²SCAN, but in the hybrids only at saddles with a narrow gap. \"HSE06, relaxed\" is no single point, but has each structure converged again in HSE06. At each charge DFT relaxed starting structures about the site, and for a full shell that stayed there a learned potential proposed more. The lowest form at the site was taken, which needn't be the lowest in the cell. Where hops were searched, it then settled, step by step, into any lower minimum that it reaches with its electrons kept, either over less than 0.2 eV or, if that minimum is no hop away, by a way no higher than its lowest hop. Values are for the settled form unless they say otherwise. Only forms with the H on metal were searched, and a hydroxyl beside trapped electrons may lie lower. Further electrons count as the defect's if a metal within 4.2 Å of the H has a good share of them, so their trap may be a new bond beside it. Some starts at −1 moved metals or an O by 1 to 3 Å to make room for one, and how fast such a form arises is unknown. The learned potential followed up only the first round of those starts, and only where that gave a new or lower form. A formation energy has the Fermi level at the conduction edge, counts O from ½O₂ and H from ½H₂ at rest, and has Kumagai and Oba's correction for a charge's images. A level (q/q′) is the Fermi level at which those charges tie. Levels are counted from the same method's conduction edge in the perfect cell, with its atoms at rest, so a negative one is in the gap and a positive one in the band. That edge is at Γ, from a 2×2×2 mesh. Electrons that spread over more than a quarter of the atoms are the band's, and give no value. Atoms' shares and charges, lengths and harmonic wavenumbers are r²SCAN's. A free energy adds the ideal gas and three modes for each atom that comes or goes, and no other change in the film's vibrations or edges. To see whether the glass itself had relaxed, each full shell's form was undone, with any missing O put back in the best of up to 25 holes. A form one hop away wasn't, and may include such a gain. It's the end of one of the lowest few hops, and others may end lower. In, Ga and Zn count as bonded to O within 2.65, 2.35 and 2.5 Å, and to H within 2.45, 2.2 and 2.25. A bond to O is broken or made if it passes that by 0.15 Å on both sides. Coordinates are in Å from the O, the vacant site, the H or the middle of two H.", "film's_making": "The film is modelled by 8 cubic, periodic and stoichiometric cells of 171 atoms, with no surface and no hydrogen of their own. A learned potential cooled each from a melt, at 10 K/ps from 1,900 to 700 K, at no pressure. r²SCAN relaxed the cells to zero pressure, though a cube keeps a shear stress of about 1 GPa, and aged them: it put a vacancy (neutral, and +2) or a proton at each O, or a hydride beside each metal atom, relaxed, undid that and relaxed again, and kept any form that was over 0.04 eV lower with no O–O or metal–metal bond. A wider search can still find lower ones. A sputtered or ALD film isn't made so, and its structure may differ.", "known_errors": "At 34 sites r²SCAN's search was repeated with twice the effort and another seed. Of their 60 forms, 49 kept their energy within 0.05 eV. Seven came out lower, by up to 0.4 eV (about 30% of r²SCAN's gap), and four higher, by up to 0.75. Forms in five compositions were relaxed again in cells eight times as large, in r²SCAN at the lower cutoff and with no new search. Some bare vacancies then gave their electrons to the band, and fell by 0.4 to 1.5 eV (30% of r²SCAN's gap or more), so the small cell can hold forms that a film wouldn't. They were all three neutral ones whose filled level lay within 0.3 eV of the conduction edge, three of 13 from there to 0.7, and seven of nine at +1 within 0.6, but none of 13 deeper forms. With electrons kept at the defect, 39 levels moved by 0.05 eV (root mean square; 4% of that gap), and 81 formation energies by 0.06, but 20 others, in which more than five atoms move over 0.5 Å, by 0.18 (15%). At the same structures, 16 r²SCAN levels differed in VASP by 0.04 eV, and 40 formation energies by 0.07 (root mean squares; 3 and 5% of the gap). From each method's conduction edge, 29 levels lay on average 0.57 eV higher in r²SCAN than in the RPA with G₀W₀'s edge, and 0.40 higher in HSE06 (19 and 14% of G₀W₀'s gap). DD-PBE0's and HISS's differed from the RPA's by 2 and 5% of it (root mean squares), though their gaps are 17% wider. Those tests were made before starts that rearrange the film were added at −1. With about twice the starts, that form's energy then stayed within 0.05 eV at 11 of 16 sites, fell at two, by up to 0.7 eV (about half of r²SCAN's gap), and rose at three, by up to 0.5. In cells eight times as large, 20 forms with two electrons trapped beside one H were relaxed again too. Five of the nine whose filled level lay over r²SCAN's conduction edge or within 0.3 eV of it gave them to the band, but none of 11 deeper ones. With their electrons kept, their levels moved by 0.05 eV (root mean square; 3% of r²SCAN's gap). ", "lab_check": "We found no measured thermodynamic level or formation energy of this defect in an amorphous film, so those and their trends with composition are unchecked. In crystalline ZnO, r²SCAN makes H on an O site a shallow donor, as is observed. Five of hydrogen's harmonic wavenumbers in crystalline ZnO and In₂O₃ were 5.3% from measured ones in r²SCAN (root mean square, with the stretches' anharmonicity taken out), which just misses our bar of 5%. This defect's two were 8% low and 5% high. HSE06's gap of amorphous InGaZnO₄ is 21% under measured ones, and DD-PBE0's and HISS's are 8 to 9% over.", "cell": {"atoms": "In36 Ga18 Zn18 O99", "side_Å": 13.19, "film's_density_g/cm³": 6.1}, "site": "cell 5, site 92 (In3Ga), an O that was chosen at random, apart from its cell's others", "that_O_in_the_perfect_film": {"its_metals_(and_how_many_O_each_has)": "Ga at 1.90 Å (4 O), In at 2.12 Å (5 O), In at 2.29 Å (6 O), In at 2.32 Å (5 O)", "Bader_charge_e": -1.3, "electron's_potential_energy_over_the_mean_at_O_eV": -0.42, "atoms_within_3.5_Å_xyz": "O 0.00 0.00 0.00; Ga -1.72 0.78 0.21; In -0.34 -1.34 -1.60; In 0.41 -1.71 1.47; In 1.54 1.31 -1.14; O -1.27 -2.48 -0.08; O -2.21 0.75 -1.57; O 1.11 -0.08 -2.65; O 1.68 -0.13 2.35; O -1.60 2.37 1.03; O 1.90 -2.44 0.21; O 1.34 2.81 0.18; O -2.92 -0.22 1.12; O -0.77 -1.03 3.09; O 3.27 0.26 -0.71"}, "cell's_gap_eV": {"r²SCAN": 1.26, "HSE06": 2.34, "DD-PBE0": 3.2, "HISS": 3.25, "HSE06, relaxed": 2.39}, "calculated_static_permittivity_in_the_correction": 13.8, "charges": [{"charge": "+1", "starting_structures": "28", "hydrogen_is": "H on metal", "hydrogen": [{"nearest_O_Å": 2.737, "its_metals": "Ga at 1.71 Å (3 O), In at 1.96 Å (5 O)", "Bader_charge_e": -0.47}], "from_the_chosen_site_Å": 0.3, "film's_change": {"furthest_move": "In by 1.18 Å", "move_over_0.5_Å": "1 In and 1 O", "bonds_broken": "1 In–O", "bonds_made": "1 In–O"}, "atoms_within_3.5_Å_xyz": "H 0.00 0.00 0.00; Ga -1.55 0.68 0.25; In 0.14 -1.50 -1.26; O -2.20 0.76 -1.44; In 2.03 1.41 -1.31; O -1.29 2.27 1.02; O 1.44 -0.19 -2.43; O -1.12 -2.61 -0.08; O -2.63 -0.34 1.25; O 2.00 -2.31 0.22; O 1.68 2.64 0.21; O 2.05 -0.14 2.43; O -0.29 -1.27 3.21", "H's_wavenumbers_cm⁻¹": [1424, 1011, 666], "formation_energy_eV": {"r²SCAN": 3.28, "HSE06": 3.32, "DD-PBE0": 3.7, "HISS": 3.87, "HSE06, relaxed": 3.34}, "of_which_the_images'_correction_in_r²SCAN_eV": 0.09, "a_lower_form_one_hop_away": {"hop": "from H on metal to a hydroxyl", "barrier_in_r²SCAN_eV": 1.38, "formation_energy_eV": {"r²SCAN": 2.83, "HSE06": 2.86, "DD-PBE0": 3.28, "HISS": 3.71, "HSE06, relaxed": 2.89}}, "to_add_for_a_free_energy_eV": {"for its H, against 0.05 bar of H₂": {"100 °C": 0.31}, "note": "Those two gases can't be in equilibrium together. In H₂, water sets a far lower potential for O, which wasn't calculated."}}, {"charge": "0", "starting_structures": "10, of which 3 gave electrons to the conduction band", "hydrogen_is": "H on metal", "hydrogen": [{"nearest_O_Å": 2.633, "its_metals": "In at 1.81 Å (5 O), In at 2.11 Å (4 O)", "Bader_charge_e": -0.41}], "trapped_electrons": {"of_the_highest_filled_level": "Zn with 3 O has 24% (and gains 0.31 e), Ga with 3 O has 22% (and gains 0.41 e)", "closest_of_those_metals": "Zn–Ga at 2.62 Å, against 3.20 in the perfect film"}, "from_the_chosen_site_Å": 0.61, "film's_change": {"furthest_move": "O by 1.53 Å", "move_over_0.5_Å": "4 O, 1 In and 1 Ga", "bonds_broken": "2 In–O and 1 Zn–O", "bonds_made": "3 In–O"}, "trapped_electrons'_Kohn–Sham_level_eV": {"r²SCAN": -0.45, "HSE06": -1.09, "DD-PBE0": -1.91, "HISS": -1.77, "HSE06, relaxed": -1.04}, "formation_energy_eV": {"r²SCAN": 4.61, "HSE06": 4.6, "DD-PBE0": 4.63, "HISS": 4.98, "HSE06, relaxed": 4.59}}, {"charge": "−1", "starting_structures": "71, of which 41 gave electrons to the conduction band, 2 trapped their charge elsewhere in the film and 1 went to another place or bonding", "hydrogen_is": "H on metal", "hydrogen": [{"nearest_O_Å": 2.608, "its_metals": "In at 1.82 Å (5 O), In at 2.07 Å (4 O)", "Bader_charge_e": -0.42}], "trapped_electrons": {"of_the_highest_filled_level": "Zn with 3 O has 23% (and gains 0.51 e), Ga with 3 O has 21% (and gains 0.65 e)", "closest_of_those_metals": "Zn–Ga at 2.37 Å, against 3.20 in the perfect film"}, "from_the_chosen_site_Å": 0.69, "film's_change": {"furthest_move": "O by 1.60 Å", "move_over_0.5_Å": "4 O, 1 In and 1 Ga", "bonds_broken": "2 In–O and 1 Zn–O", "bonds_made": "3 In–O"}, "atoms_within_3.5_Å_xyz": "H 0.00 0.00 0.00; In -1.05 -0.91 -1.17; In 0.94 1.53 -1.03; O 0.47 0.21 -2.56; O -1.28 1.45 1.85; O 2.66 0.43 -0.61; O -2.40 0.97 -1.07; O 1.40 -2.40 0.64; O 1.21 -0.05 2.71; Ga 2.70 -1.30 -0.07; O -2.08 -2.30 0.02; O 0.66 3.03 0.27; Ga -2.82 1.48 0.76; O 0.28 -2.51 -2.11; In 0.67 -2.05 2.55", "H's_wavenumbers_cm⁻¹": [1464, 931, 653], "trapped_electrons'_Kohn–Sham_level_eV": {"r²SCAN": -0.01, "HSE06": -0.53, "DD-PBE0": -1.3, "HISS": -1.01, "HSE06, relaxed": -0.63}, "formation_energy_eV": {"r²SCAN": 4.83, "HSE06": 4.6, "DD-PBE0": 4.28, "HISS": 4.7, "HSE06, relaxed": 4.57}, "of_which_the_images'_correction_in_r²SCAN_eV": 0.1, "to_add_for_a_free_energy_eV": {"note": "Those two gases can't be in equilibrium together. In H₂, water sets a far lower potential for O, which wasn't calculated."}}], "level_(+1/−1)_from_the_conduction_edge_eV": {"r²SCAN": 0.77, "HSE06": 0.64, "DD-PBE0": 0.29, "HISS": 0.42, "HSE06, relaxed": 0.62}, "that_level_with_the_lower_forms_one_hop_away_eV": {"r²SCAN": 1.0, "HSE06": 0.87, "DD-PBE0": 0.5, "HISS": 0.5, "HSE06, relaxed": 0.84}, "stable_charge_at_the_conduction_edge,_before_any_hop": {"r²SCAN": "+1", "HSE06": "+1", "DD-PBE0": "+1", "HISS": "+1", "HSE06, relaxed": "+1"}, "those_methods_agree_on_it": true, "formation_energy_of_this_site's_vacancy_with_no_H,_before_any_settling_elsewhere,_by_charge_eV": {"+2": {"r²SCAN": 3.44, "HSE06": 3.76, "DD-PBE0": 4.56, "HISS": 4.98, "HSE06, relaxed": 3.81}, "0": {"r²SCAN": 3.82, "HSE06": 3.6, "DD-PBE0": 3.65, "HISS": 3.96, "HSE06, relaxed": 3.58}}, "energy_of_filling_it_from_H₂,_for_each_H,_with_electrons_at_the_conduction_edge_eV": {"from charge 0 to +1": {"r²SCAN": -0.54, "HSE06": -0.28, "DD-PBE0": 0.06, "HISS": -0.1, "HSE06, relaxed": -0.24}, "from charge +2 to +1": {"r²SCAN": -0.16, "HSE06": -0.44, "DD-PBE0": -0.86, "HISS": -1.12, "HSE06, relaxed": -0.47}}, "notes": ["At charge 0, in r²SCAN, the highest filled level lies over the conduction edge or within 0.6 eV of it, so in a larger cell the band may take its electrons.", "At charge −1, in r²SCAN, the highest filled level lies over the conduction edge or within 0.3 eV of it, so in a larger cell the band may take its electrons.", "At charge −1, the film doesn't go back once the defect is undone, but in r²SCAN stays 0.19 eV over where it began."], "note_on_the_runs": "A run of rough relaxations has up to four, with the time of all and the steps of the longest.", "run_times": ["rough r²SCAN relaxations of a search, in our DFT code, 19 runs (171 atoms): 49 to 787 s each on 8 vCPUs (AMD EPYC).", "relaxations with a learned potential, and not DFT, 2 runs (171 atoms): 3 to 7 s each on one shared H100.", "rough r²SCAN relaxations of a search, in our DFT code, 33 runs (171 atoms): 205 to 2,201 s each on 4 vCPUs (AMD EPYC, Intel Xeon).", "r²SCAN relaxation and single point, in our DFT code, 5 runs (171 atoms): 189 to 875 s each on 8 vCPUs (AMD EPYC, Intel Xeon).", "single points in HSE06, DD-PBE0, HISS, with the search for lower states, in our DFT code (171 atoms): 54 s on one H200.", "HSE06 relaxation and single point, in our DFT code, 2 runs (171 atoms): 23 to 29 s each on one H200.", "r²SCAN force constants by finite differences, in our DFT code, 3 runs (171 atoms): 240 to 898 s each on 8 vCPUs (AMD EPYC, Intel Xeon).", "single points in HSE06, DD-PBE0, HISS, with the search for lower states, in our DFT code, 3 runs (171 atoms): 43 to 200 s each on one H100.", "HSE06 relaxation and single point, in our DFT code, 2 runs (171 atoms): 25 to 81 s each on one H100.", "the molecule O₂ in each method, in our DFT code (2 atoms): 291 s on 8 vCPUs (AMD EPYC).", "the molecule H₂ in each method, in our DFT code (2 atoms): 179 s on 8 vCPUs (AMD EPYC).", "single points in r²SCAN, HSE06, DD-PBE0, HISS, with the search for lower states, in our DFT code (171 atoms): 144 s on one H200.", "single points in HSE06, with the search for lower states, in our DFT code (171 atoms): 37 s on one H200."]}